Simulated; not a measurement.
{"formula": "ScNi5", "space_group": "P6/mmm", "property": "vacancy", "of": {"defect": "Ni vacancy", "site": ["Ni", "2c", "1/3", "2/3", 0], "charge": 0}, "method": {"name": "r²SCAN supercell, relaxed in a fixed cell", "program": "dft", "known_error": "In 25 pure metals the vacancy's energy was 0.3 eV from the measured one on average and up to 1.1 eV off; no alloy or metallic compound was checked, and of magnetic compounds only two oxides, whose O vacancies were 0.3 and 0.9 eV too high."}, "notes": ["It is in a ferromagnetic supercell of 72 atoms that repeats every 9.4 Å.", "An element's sites are numbered in the order in which the structure lists them.", "The remaining notes are on the crystal's structure and ground state.", "r²SCAN can give a metal moments that are too large, or that the real one lacks, and can choose the wrong order."], "caution": "Some of these results are doubtful; see the notes after them.", "structure": {"cell": {"a": 4.701, "c": 3.916}, "sites": [["Sc", "1a", 0, 0, 0], ["Ni", "2c", "1/3", "2/3", 0], ["Ni", "3g", 0.5, 0, 0.5]], "relaxed_in": "r²SCAN", "starting_structure": "a measured one from the Crystallography Open Database"}, "values": {"formation_energy_with_its_atom_put_in_its_element_eV": 1.35, "the_same_with_no_atom_moved_eV": 1.45, "element_as": "ferromagnetic fcc Ni (space group Fm-3m)", "change_of_net_moment_muB": -0.4}, "ground_state": {"method": "r²SCAN", "program": "dft", "energy_above_hull_meV_per_atom": 14, "magnetic_order": "ferromagnetic"}, "notes_on_the_results": {"notes": ["Of the sites that DFT relaxed, the cheapest is Ni1.", "Relaxing moves the nearest atoms: 9 Ni by 0.02 Å inwards on average; 3 Sc by 0.07 Å inwards.", "A learned potential (PET-OMat) gave DFT its first guesses, and found no other low minimum by pushing the atoms around this vacancy. Also relaxed: Ni2, 0.24 eV higher (its largest move is Ni's 0.07 Å). That comparison is only on the relaxation's coarser k-points.", "The crystal lies above a mixture that has elemental Ni, so Ni's chemical potential in it may be above the element's, which would raise the energy by as much."]}, "run_times": {"this_property": ["The learned potential PET-OMat, relaxations of a supercell with a vacancy (71 atoms, 2 defect positions): 64 s on 16 vCPUs (AMD EPYC).", "r²SCAN relaxation in a fixed cell, 2 runs (71 atoms, 3×3×3 k-mesh, spin-polarised, 4 steps): 2.0 to 2.3 min each on 16 vCPUs (AMD EPYC).", "r²SCAN relaxation in a fixed cell (72 atoms, 3×3×3 k-mesh, spin-polarised, 6 steps): 7 s on one H100 GPU.", "r²SCAN single point, 3 runs (spin-polarised): from 11 s (6 atoms, 324 k-points) to 8.6 min (71 atoms, 3×3×3 k-mesh) on 4 vCPUs (AMD EPYC), summing to 9.3 min.", "r²SCAN single point, 2 runs (71 atoms, spin-polarised): 71 s (3×3×3 k-mesh) and 6.3 min (180 k-points) on 16 vCPUs (AMD EPYC).", "Together these used 4.0 vCPU-hours and 7 s of an H100.", "Its runs, timed or not, include those on the perfect crystal, but not any shared ones behind its element's energy."]}}